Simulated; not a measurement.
{"formula": "BaB6", "space_group": "Pm-3m", "property": "Seebeck coefficient against doping and temperature", "of": {"carriers": "electrons"}, "method": {"name": "Boltzmann equation at a constant relaxation time, on r²SCAN's bands with spin–orbit coupling", "program": "The DFT code and BoltzTraP2 26.3.1", "known_error": "In our tests on six undoped semimetals at 300 K, it had the wrong sign in four, and missed the measured coefficients by 9 to 177 μV/K. In later tests with the DFT code on ScAs and WSi₂, whose bands overlap by over 1 eV, it had the right signs, and missed their small coefficients by up to 7 μV/K. In our tests on 18 doped crystals with gaps under 1 eV in r²SCAN, it missed 76 measured coefficients by 24 μV/K in the median, and nine in ten by under 100."}, "notes": ["BoltzTraP2 interpolated the bands from 112 k-points that symmetry leaves distinct, and misses further points near the edges by about 1 meV.", "Each mass is that of one parabolic band with as many electrons and the same conductivity or Seebeck coefficient. Those are of the electrons alone, and count the undoped crystal's own among them.", "While one sign of carrier conducts, the coefficient depends on how the relaxation time changes with energy, and not on its length. The second set of values has scattering in proportion to the density of states, which in doped crystals missed measurements by more, nearly always falling short, and sometimes had the wrong sign.", "Doping only moves the Fermi level in the static crystal's bands, which is crude at 10²¹ per cm³. Phonon drag and polarons are left out, and whether the crystal can be so doped or so heated isn't calculated."], "caution": "Some of these results are doubtful; see the notes after them.", "structure": {"cell": {"a": 4.268}, "sites": [["Ba", "1a", 0, 0, 0], ["B", "6f", 0.2058, 0.5, 0.5]], "relaxed_in": "r²SCAN", "starting_structure": "a measured one from the Crystallography Open Database"}, "values": {"net_doping_per_cm3": [1e+18, 1e+19, 1e+20, 1e+21], "seebeck_coefficient_microvolt_per_K": {"300 K": [-5, -85, -76, null], "600 K": [-3, -27, -113, null], "900 K": [-12, -22, -94, null]}, "seebeck_coefficient_with_scattering_by_density_of_states_microvolt_per_K": {"300 K": [-85, -108, -50, null], "600 K": [-90, -96, -88, null], "900 K": [-97, -98, -98, null]}, "conductivity_over_relaxation_time_1e18_per_ohm_m_s": {"300 K": [1.7, 1.9, 10, null], "600 K": [5.8, 5.9, 11, null], "900 K": [11, 12, 15, null]}, "undoped_seebeck_coefficient_microvolt_per_K": {"300 K": 7, "600 K": -1, "900 K": -11}, "undoped_seebeck_coefficient_with_scattering_by_density_of_states_microvolt_per_K": {"300 K": -80, "600 K": -90, "900 K": -97}, "undoped_conductivity_over_relaxation_time_1e18_per_ohm_m_s": {"300 K": 1.7, "600 K": 5.8, "900 K": 11}, "undoped_carriers_of_each_sign_per_cm3": {"300 K": 8.4e+18, "600 K": 3.2e+19, "900 K": 7e+19}, "fermi_level_above_the_conduction_band_bottom_eV": {"300 K": [0.0, 0.02, 0.13, null], "600 K": [0.02, 0.03, 0.12, null], "900 K": [0.05, 0.05, 0.12, null]}, "conductivity_mass_in_electron_masses": {"300 K": [0.26, 0.26, 0.27, null], "600 K": [0.27, 0.27, 0.28, null], "900 K": [0.28, 0.28, 0.28, null]}, "seebeck_mass_in_electron_masses": {"300 K": [0.57, 0.57, 0.57, null], "600 K": [0.57, 0.57, 0.58, null], "900 K": [0.58, 0.58, 0.58, null]}, "highest_power_factor_over_relaxation_time_1e10_W_per_m_K2_s": {"300 K": 6.4, "600 K": 17, "900 K": 31}, "doping_at_that_power_factor_per_cm3": {"300 K": 6e+19, "600 K": 2e+20, "900 K": 4e+20}, "seebeck_coefficient_at_that_power_factor_microvolt_per_K": {"300 K": -97, "600 K": -91, "900 K": -90}, "with_a_coefficient_of_at_least_100_microvolt_per_K": {"highest_power_factor_over_relaxation_time_1e10_W_per_m_K2_s": {"300 K": 6.4, "600 K": 17, "900 K": 30}, "doping_at_that_power_factor_per_cm3": {"300 K": 6e+19, "600 K": 2e+20, "900 K": 3e+20}, "seebeck_coefficient_at_that_power_factor_microvolt_per_K": {"300 K": -101, "600 K": -100, "900 K": -101}}, "gap_of_these_bands_eV": 0.03}, "ground_state": {"method": "r²SCAN", "program": "dft", "energy_above_hull_meV_per_atom": 0, "magnetic_order": "none"}, "notes_on_the_results": {"notes": ["The undoped crystal's own electrons and holes change the coefficient by 10 μV/K or more up to 10¹⁹ per cm³ at 300 K, up to 10²⁰ at 600 K and up to 10²⁰ at 900 K, and the second set's often at heavier doping and lower temperature too. Those values hang on the gap, and on giving electrons and holes the same relaxation time. r²SCAN usually makes a gap too narrow. HSE06 gives these bands a gap of 0.40 eV.", "The bands have a gap of 0.03 eV, against a gap or overlap of under 0.05 eV without spin–orbit coupling. A narrow gap or an overlap can change much with the method, and these results with it.", "Within 0.3 eV of their bottom, the conduction bands have minima at X (3 valleys). Valleys with a barrier of under 15 meV between them count as one.", "If the real crystal has a gap, even HSE06 may leave it too narrow or closed, since the structure was relaxed without one, which can move the bonds that set it.", "The undoped values hang on the gap, and the coefficient above all on the assumption that electrons and holes have the same relaxation time. At 300 K the two sets disagree even in its sign, so the bands alone don't settle it.", "A null Seebeck coefficient at one doping is where the Fermi level would lie over 0.5 eV beyond the gap, which wasn't calculated.", "The highest power factor is sought among the dopings of 10¹⁷ to 10²¹ per cm³ that give the coefficient the carriers' own sign, and leave the Fermi level within 0.5 eV of the gap. At 300, 600 and 900 K its coefficient is under 100 μV/K in size, so the carriers' own conduction of heat would leave a poor thermoelectric.", "The remaining notes are on the crystal's structure and ground state.", "The ground state's bands, in r²SCAN, touch or overlap only slightly, and that functional can close a real gap."]}, "run_times": {"this_property": ["r²SCAN+SOC single point with band energies, 3 runs (7 atoms, 256 k-points): from 9 s (bands at 4 k-points) to 11 s (bands at 39 k-points) on 4 vCPUs (AMD EPYC), summing to 30 s.", "r²SCAN+SOC single point with band energies (7 atoms, 256 k-points, bands at 73 k-points): 7 s on 16 vCPUs (AMD EPYC).", "BoltzTraP2, band interpolation and Boltzmann transport (7 atoms, 4 bands, 112 irreducible k-points): 10 s on 4 vCPUs (AMD EPYC).", "BoltzTraP2, band interpolation and search for valleys (7 atoms, 4 bands, 112 irreducible k-points): 11 s on 4 vCPUs (AMD EPYC).", "Together these used 5.3 vCPU-minutes."]}}